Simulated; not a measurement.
{"formula": "RuRhInSn", "space_group": "Pmmm", "property": "Mössbauer parameters", "of": {"nucleus": "119Sn"}, "method": {"name": "r²SCAN", "program": "dft", "known_error": "In our tests its isomer shifts missed 27 measured ones by 0.12 mm/s on average, and its splittings were typically a quarter off, and too large for tin(II)."}, "notes": ["The parameters are for atoms at rest. Velocities are for the γ ray of 23.87 keV. The splitting has the sign of eQVzz, for the excited level's tabulated quadrupole moment Q of −132 mb (Stone, IAEA, INDC(NDS)-0833, 2021).", "The isomer shift is against CaSnO₃ or SnO₂, from the density at the nucleus by a straight line that is fitted to the measured shifts of 27 sites. How well it ranks similar crystals hasn't been tested.", "Spin–orbit coupling is left out, which can move the gradients at and beside In and Sn. In our tests it moved some heavy elements' by next to nothing, and Bi's in Bi₂Se₃ by over half."], "structure": {"cell": {"a": 3.241, "b": 4.485, "c": 4.537}, "sites": [["Ru", "1a", 0, 0, 0], ["Rh", "1g", 0, 0.5, 0.5], ["In", "1d", 0.5, 0, 0.5], ["Sn", "1f", 0.5, 0.5, 0]], "relaxed_in": "r²SCAN", "starting_structure": "a calculated one from the Alexandria database"}, "values": {"sites": {"Sn": {"isomer_shift_mm_per_s": 1.35, "quadrupole_splitting_mm_per_s": 0.47, "Vzz_1e21_V_per_m2": -5.53, "asymmetry": 0.45, "Vzz_axis": "along b"}}}, "ground_state": {"method": "r²SCAN", "program": "dft", "energy_above_hull_meV_per_atom": 84, "magnetic_order": "none"}, "notes_on_the_results": {"notes": ["By Löwdin's projections, Sn's valence shell holds 1.19 s and 2.55 p electrons, of which the p orbital along the axis of Vzz holds 0.87 electrons, and the two across it 0.84 each on average. These counts move charge from anions to cations, so they compare only between sites with like neighbours, and to about 0.03 electron. In our tests an imbalance of under 0.2 electron followed the gradient poorly. In a few test crystals an s electron was worth about +3.6 mm/s of shift, and a p electron −0.4."]}, "run_times": {"this_property": ["r²SCAN single point with electric field gradients, 2 runs (4 atoms): 12 s (5,746 k-points) and 23 s (15,300 k-points) on 16 vCPUs (AMD EPYC).", "r²SCAN single point (4 atoms, 3,146 k-points): 53 s on 4 vCPUs (AMD EPYC).", "Together these used 13 vCPU-minutes."]}}